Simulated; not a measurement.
{"property": "adsorption energy", "adsorbate": "aniline", "adsorbate_name": "aniline", "adsorbate_formula": "C6H7N", "surface": "bare Pt(111)", "series": ["Adsorption of aniline on the close-packed faces of bare metals, changing the metal"], "definition": "The energy of the slab with one adsorbate, less those of the relaxed clean slab and the free adsorbate, so that a negative one means binding. It has no zero-point, thermal or spin–orbit term.", "method": "Plane-wave PAW DFT, with a dipole correction and Gaussian smearing of 0.2 eV, extrapolated to none. r²SCAN+rVV10 relaxed the slabs at a cutoff of 570 eV with a Γ-centred 3×3 mesh. rev-vdW-DF2 and vdW-DF2 each relaxed the lowest structure and its references again, with no search of its own (so a looser form may be lower in it) and with the slab scaled to its own lattice, at 510 eV (570 for vdW-DF2). The free adsorbate is in a box, at Γ with 0.01 eV of smearing, relaxed from a conformer that the learned potential OrbMol chose. The DFT code's cutoffs are the middle of a smooth edge, and its single points have its search for lower electronic states. The slab's runs have no spin.", "slab": "The slab was cut from the bulk crystal, with 4 atomic layers. The lowest 2 are held at the bulk's places. Its cell has 64 Pt, and one adsorbate on one side, which is 0.94 per nm².", "search": "The learned potential PET-MAD with D3 and another learned potential proposed poses from 240 starts and 64 further moves. DFT took a few steps in 10 trials, and went on to relax 2. The search was for the whole molecule, and didn't look for its reactions, whose products may lie much lower. Starts were put in contact, so a barrier may lie between the gas and a structure here.", "known_errors": "Against 16 measured energies of NH₃ and small organic molecules on Cu, Ag, Au and Pt, r²SCAN+rVV10 failed our check. It missed them by 0.22 eV on average (31% of their mean), always binding too strongly, and changes between like cases by 0.22 eV (42%). The other methods' errors in the energies were 11% in rev-vdW-DF2, 34% in vdW-DF2 and 55% in RPBE (4 cases). Against the RPA on its own structures, on Cu, Ru, Mo and TiN, r²SCAN+rVV10 bound molecules more strongly by 0.42 eV on average (44%, in 38 cases), and atoms and radicals by 0.45 eV (12%, in 17). rev-vdW-DF2 did so by 21% and 13%. In 70 random cases, two searches that were at least as thorough as this one differed by over 0.05 eV in five (by up to 1.2 eV, or about 50%), and in a sixth only one of them found a minimum with the molecule whole. So a lower structure is missed in a few per cent or more. In 25 cases, 1.3 to 2 times the area moved the energy by 0.02 eV on average (1%), and 0.19 at most. On ten metallic faces two more held layers moved CO's and O's energies by 0.06 eV on average (2%), and by 0.13 at most.", "notes": ["The energies here count from the unsheared slab, with the crystal's own stacking."], "adsorption_energy_eV": {"r²SCAN+rVV10": -2.67, "rev-vdW-DF2": -2.25, "vdW-DF2": -0.64}, "agreement": "The 3 functionals agree on the sign. They span 2.03 eV, or 76% of r²SCAN+rVV10's value.", "log10_of_the_desorption_rate_per_s": {"about": "Only an estimate, which takes the binding energy for the barrier. Its prefactor of 1e16 per second is assumed, and could be off by two or three powers of ten. Each 0.1 eV of error in the energy is about another, and r²SCAN+rVV10 mostly binds too strongly, so the true rate is probably higher, and may lie outside the range. A reaction may come first.", "150 °C": {"r²SCAN+rVV10": -16, "range_over_the_functionals": [-16, 8]}, "300 °C": {"r²SCAN+rVV10": -7, "range_over_the_functionals": [-7, 10]}}, "in_r²SCAN+rVV10": {"geometry": {"about": "A bond here is a distance within 0.4 Å of the sum of two covalent radii, or 0.3 Å with H.", "binding": "6 of its C are each bonded to 1 Pt of the surface.", "bonds_to_the_surface": {"adsorbate C (which had bonds to 2 C and 1 H) to surface Pt": {"ang": [2.13, 2.14, 2.15, 2.18, 2.18], "bond_index_ICOBI": [0.51, 0.41, 0.53, 0.37, 0.36]}, "adsorbate C (which had bonds to 2 C and 1 N) to surface Pt": {"ang": [2.48], "bond_index_ICOBI": [0.16]}}, "height_of_its_lowest_C_over_the_outermost_Pt_ang": 2.08, "its_most_changed_bonds_free_and_adsorbed_ang": {"C–C": [[1.386, 1.483], [1.386, 1.475], [1.39, 1.466], [1.399, 1.467]], "C–N": [[1.39, 1.352]]}, "largest_move_in_the_slab_but_for_H_ang": {"Pt": 0.2}, "shortest_distance_to_its_periodic_images_ang": 5.77}, "parts_of_the_energy_eV": {"straining_the_slab": 0.4, "straining_the_adsorbate": 1.89, "between_its_periodic_images_without_the_slab": 0.0, "joining_the_two_in_those_shapes": -4.96}, "rVV10's_term_within_the_whole_eV": -0.82, "bader_charges_e": {"net_on_the_adsorbate's_atoms": 0.3, "at_its_closest_bonds_before_and_after": {"adsorbate C (which had bonds to 2 C and 1 H)": [-0.02, -0.02], "adsorbate C (which had bonds to 2 C and 1 N)": [0.42, 0.52], "surface Pt": [-0.05, 0.04]}}, "dipole_of_the_free_adsorbate_debye": 1.7, "work_function_clean_and_covered_eV": [5.82, 4.26], "d_band_centre_of_the_clean_site_from_the_fermi_level_eV": {"Pt": -2.36}, "other_relaxed_structures": [{"binding": "6 of its C are each bonded to 1 Pt of the surface; its N is bonded to 1 Pt of the surface.", "closest_bonds": ["adsorbate C (which had bonds to 2 C and 1 H) to surface Pt, 2.11 Å", "adsorbate C (which had bonds to 2 C and 1 H) to surface Pt, 2.15 Å"], "energy_from_the_same_zero_eV": -2.55}], "structure": {"about": "In Å, from the slab's nearest atom, with z along the outward normal.", "cell_ang": [[11.102, 0.0, 0.0], [-5.551, 9.615, 0.0], [0.0, 0.0, 28.0]], "adsorbate": ["N -2.21 -0.81 2.73", "C -1.17 -1.49 2.20", "C 0.10 -0.77 1.99", "C 1.29 -1.63 2.00", "C 1.21 -3.06 2.01", "C -0.07 -3.78 1.96", "C -1.27 -2.91 1.99", "H -3.12 -1.24 2.65", "H -2.22 0.19 2.57", "H 0.19 0.13 2.61", "H 2.22 -1.17 2.31", "H 2.08 -3.62 2.33", "H -0.13 -4.66 2.61", "H -2.18 -3.37 2.35"], "nearest_atoms_of_the_slab": ["Pt 0.00 0.00 0.00", "Pt -1.50 -2.40 -0.08", "Pt -0.02 -4.74 0.05", "Pt 1.53 -2.38 -0.04", "Pt -2.83 0.07 -0.19", "Pt 2.84 0.09 -0.17", "Pt 2.83 -4.82 -0.16", "Pt -2.83 -4.82 -0.17", "Pt -4.22 -2.37 -0.15", "Pt 4.23 -2.37 -0.15", "Pt -1.39 2.42 -0.13", "Pt 1.39 2.43 -0.14"]}}, "as_the_other_functionals_relaxed_it": {"rev-vdW-DF2": {"lattice_longer_by_percent": 0.7, "bond_from_its_C_to_Pt_ang": 2.15}, "vdW-DF2": {"lattice_longer_by_percent": 4.9, "binding": "5 of its C are each bonded to 1 Pt of the surface.", "bond_from_its_C_to_Pt_ang": 2.26}}, "orbital_levels_from_the_vacuum_eV": {"about": "An empty level within 1.2 eV of the vacuum is left out.", "r²SCAN+rVV10": {"free_adsorbate": {"highest_filled": -5.13}}}, "runs_below": "They are those on the slab with its adsorbate, and any that ran out of memory. The references' had like inputs, and are left out with their warnings. The first steps were stopped after six on purpose, which the DFT code can call a failure.", "run_times": ["relaxations with a learned potential, and not DFT (78 atoms): 35 s on one shared H100.", "search for poses with the learned potential PET-MAD-S 1.6.0 and D3 (78 atoms): 959 s on 16 vCPUs (AMD EPYC).", "r²SCAN+rVV10 first steps from several poses in the DFT code, 3 runs (78 atoms): 997 to 2,394 s each on 8 vCPUs (AMD EPYC).", "r²SCAN+rVV10 relaxation (78 atoms): 400 s on 8 vCPUs (AMD EPYC).", "r²SCAN+rVV10 single point, 2 runs (78 atoms): 514 to 1,183 s each on 8 vCPUs (AMD EPYC).", "rev-vdW-DF2 relaxation (78 atoms): 333 s on 8 vCPUs (AMD EPYC).", "rev-vdW-DF2 single point (78 atoms): 148 s on 8 vCPUs (AMD EPYC).", "vdW-DF2 relaxation (78 atoms): 542 s on 8 vCPUs (AMD EPYC).", "vdW-DF2 single point (78 atoms): 118 s on 16 vCPUs (AMD EPYC)."]}